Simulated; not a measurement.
{"formula": "NaY(SO4)2", "space_group": "P2_1/m", "property": "lattice thermal conductivity", "of": {"temperature_K": 600}, "method": {"name": "the phonons' Boltzmann equation with three-phonon, four-phonon and isotope scattering, and wave-like tunnelling between branches, on forces from r²SCAN", "program": "The DFT code, phono3py 4.13 and FourPhonon 1.3, with our own scripts for the force constants", "known_error": "In our tests near 300 K, some in PBEsol, crystals that were too anharmonic for this method or had imaginary modes came out at 0.3 to 4 times the measured value."}, "notes": ["The crystal is taken as perfectly ordered, and any mixing of its elements on one kind of site, as in a solid solution, would usually lower the conductivity, and greatly if their masses differ widely.", "An element's sites are numbered in the order in which the structure lists them.", "Wavevectors q are in the reciprocal axes of the conventional cell.", "The remaining notes are on the crystal's structure and ground state.", "The gap in r²SCAN is typically 20 to 30% too narrow, by our tests."], "caution": "Some of these results are doubtful; see the notes after them.", "structure": {"cell": {"a": 4.671, "b": 6.898, "c": 9.527, "beta": 97.32}, "sites": [["Na", "2e", 0.1348, 0.25, 0.3457], ["Y", "2e", 0.1516, 0.25, 0.8188], ["S", "2e", 0.6398, 0.25, 0.0719], ["S", "2e", 0.6658, 0.25, 0.5867], ["O", "2e", 0.322, 0.25, 0.0651], ["O", "2e", 0.3616, 0.25, 0.6171], ["O", "2e", 0.6707, 0.25, 0.435], ["O", "2e", 0.7, 0.25, 0.9209], ["O", "4f", 0.1801, 0.5802, 0.3418], ["O", "4f", 0.2334, 0.5773, 0.8544]], "relaxed_in": "r²SCAN", "starting_structure": "a guess, made by putting other elements into another crystal's structure, and relaxing or resizing it with learned potentials"}, "values": {"conductivity_W_per_m_K": null}, "ground_state": {"method": "r²SCAN", "program": "dft", "energy_above_hull_meV_per_atom": 0, "magnetic_order": "none"}, "notes_on_the_results": {"notes": ["The conductivity isn't settled, since the calculation gives its phonons a mean width of 9.8% of their frequencies, which is too wide for the method, whose limit is 8%. That width may be the method's error, since the crystal has stiff bonds, with phonons up to 1310 cm⁻¹, and where such bonds swing, as in a molecular ion, this method can overstate four-phonon scattering. Without four-phonon scattering, whose calculated rates are unsure once they are so high, the mean width would be 4.0%. The fitted force constants give no imaginary phonon.", "The solution itself came to 1.17 W/(m K), as a mean over directions. That and the figures below may be far off, and count as no values. In our tests, crystals that were too anharmonic mostly came out at 0.4 to 0.9 times their measured conductivities, but CuI at 4 times. The force constants were fitted to the forces in 70 randomly displaced supercells, with Born charges found by perturbation theory with r²SCAN.", "By direction, the solution came to 1.31 W/(m K) along a, 1.33 along b and 0.85 along c.", "The heat capacity is 2.80 MJ/(m³ K). In displacements as large as classical thermal motion's, the cubic forces are 18% of the harmonic ones. The strongest bonds set that figure, which says little of a loosely held atom. Over all the modes, most of which carry little heat, the phonons' widths are on average 9.8% of their frequencies, and would be 4.0% without four-phonon scattering. Four-phonon collisions make 33% of the scattering of those that carry the heat.", "Half of the heat is carried by phonons below 61 cm⁻¹, and nine tenths below 300, in a spectrum that reaches 1310 and whose widest gap runs from 693 to 998. Half is carried by free paths of over 4.4 nm, in modes that hold 0.82% of the heat capacity. Half is carried by phonons that are faster than 2.6 km/s, and half by those that live longer than 1.5 ps. These medians follow whichever modes still carry the heat, so more scattering can raise them.", "By frequency, in steps of 100 cm⁻¹ from zero, the shares of the heat are 77, 8, 5, 1, 2, 1 and 2%, with 4% above 700. By branch, counted from the lowest at each wavevector, the first 6 carry 30, 21, 12, 11, 2 and 1%, and the other 66 together 23%.", "These are the 8 modes with the largest shares of the heat on this mesh of 225 wavevectors, each with its number of equivalent wavevectors, its frequency, speed and lifetime, and their joint share: branch 1 at q = (0, 0, 1/5), ×2, 15 cm⁻¹, 2.5 km/s, 21 ps, 3.8%; branch 2 at q = (0, 1/5, 0), ×2, 31 cm⁻¹, 3.4 km/s, 7.5 ps, 3.6%; branch 1 at q = (1/9, 0, 0), ×2, 20 cm⁻¹, 2.7 km/s, 14 ps, 3.5%; branch 1 at q = (0, 1/5, 1/5), ×4, 26 cm⁻¹, 2.7 km/s, 7.5 ps, 3.4%; branch 1 at q = (0, 1/5, 0), ×2, 16 cm⁻¹, 1.6 km/s, 21 ps, 2.3%; branch 3 at q = (1/9, 0, 0), ×2, 42 cm⁻¹, 5.1 km/s, 2.2 ps, 1.9%; branch 4 at q = (0, 1/5, 1/5), ×4, 66 cm⁻¹, 4.8 km/s, 1.3 ps, 1.9%; branch 4 at q = (1/9, 1/5, 0), ×4, 69 cm⁻¹, 4.4 km/s, 1.3 ps, 1.7%. The modes nearest Γ also stand for the longer waves that the mesh misses, so their shares, and those of the lowest frequencies, depend on the mesh. The four-phonon rates are sampled at random, so the lifetime and share of a mode that is scattered mostly that way can be far off.", "It would be 41% higher without four-phonon scattering, the same with one isotope of each element, and the same by relaxation times. Tunnelling between modes gives 45% of it, or 0.53 W/(m K), which is left out of the shares of the heat above. Our own correction for the longest sound waves, which phono3py's mesh samples poorly, gives 9% of the conductivity. In grains of 100 nm, whose walls scatter every phonon, it is 1.11 W/(m K), or 95% as much. That includes 0.53 W/(m K) of tunnelling, which was calculated again with the walls' scattering added to the modes' widths. Of the heat in those grains, tunnelling aside, half is carried below 64 cm⁻¹ and nine tenths below 405, and the lowest three branches carry 60%. With tunnelling, the conductivity within such a grain is 1.24 W/(m K) along a, 1.27 along b and 0.80 along c. Tunnelling isn't calculated again for the mean values without four-phonon scattering and with one isotope of each element, but is held at 0.53 W/(m K).", "By the fitted force constants, the lowest optical mode at Γ is 55 cm⁻¹, with 42% of its kinetic energy on O (16% on O5), 27% on Y, 21% on S (13% on S2) and 11% on Na; and the lowest mode of the waves that double the cell, at q = (0, 0, 1/2), is 31 cm⁻¹, moving the atoms mostly along b, with 39% of its kinetic energy on Y, 38% on O (15% on O6) and 18% on S (15% on S1). Under 40 cm⁻¹ the fit can be off by tens of cm⁻¹, and can hide a weak instability. A mode can be low because its atoms are heavy, so these shares needn't show which atom is held most loosely.", "At 600 K its phonons are strongly damped. Heat then also shifts their frequencies, which is left out, and can change the value by a third or more. The widths and the four-phonon share may be too high, and the conductivity too low, since the crystal has stiff bonds, with phonons up to 1310 cm⁻¹, and where such bonds swing, as in a molecular ion, this method can overstate four-phonon scattering.", "A separate calculation of its harmonic spectrum, by frozen waves, found no imaginary mode at its own wavevectors."]}, "run_times": {"this_property": ["Drawing of randomly displaced supercells: 3 s on 4 vCPUs (AMD EPYC).", "r²SCAN single point, 70 runs: from 5 s (120 atoms, 2 k-points) to 52 s (120 atoms, 4 k-points) on 16 vCPUs, summing to 19 min.", "r²SCAN single point, 4 runs (72 atoms, 3 k-points): 14 to 20 s each on 4 vCPUs (Intel Xeon), summing to 64 s.", "r²SCAN DFPT permittivity and Born charges with their ground state (24 atoms, 30 k-points, further k-points of its own for the field's response): 11 s on 16 vCPUs (AMD EPYC).", "phono3py and FourPhonon, phonon Boltzmann transport with three-phonon scattering and randomly sampled four-phonon processes, after a fit of force constants to given forces (24 atoms, 225 three-phonon q-points): 4.7 min on 16 vCPUs (Intel Xeon).", "Together these used 6.4 vCPU-hours."]}}